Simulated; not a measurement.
{"step": "AlCl3* → AlCl2* + Cl*", "face": "Co(0001)", "about": "Part of a network of reactions for the thermal atomic layer deposition of Co on itself. The slab was cut from the crystal at rev-vdW-DF2's lattice (a = 2.478, c = 4.003 Å), and is 6.0 Å thick, with its lowest 50% of atoms held. It's a magnet in rev-vdW-DF2, with up to 1.7 μB on an atom, and the learned potentials that proposed its structures take no spin. In rev-vdW-DF2's tests of this slab with Cl, CO and an adatom, a finer k-mesh than the energies' moved an energy of adsorption by up to 0.02 eV (1.2%), a wider cell (where the site was the same) by 0.01 eV (0.7%), and more held layers by 0.02 eV (0.9%), where the percentages are of those energies' mean size. r²SCAN+rVV10 makes the clean slab a stronger magnet than rev-vdW-DF2 does (1.80 μB an atom against 1.67), and can stand apart on it: counted from CH₄ and H₂, it puts a C atom 0.67 eV higher, against at most 0.13 on the pure metals without spin.", "method": "Plane-wave PAW DFT in our DFT code. rev-vdW-DF2 made the structures and vibrations, from starts that learned potentials proposed, and r²SCAN+rVV10, optB88-vdW and RPBE are single points on those structures. optB88-vdW is close kin to rev-vdW-DF2, so their agreement shows little, and RPBE has no dispersion, so it binds large fragments too weakly. A star marks what is adsorbed. Each fragment is alone in its cell on a clean face, where a film that grows is crowded and rough. Energies are electronic, with no zero-point energy unless they say so. The slab is Co64, with its lowest 32 atoms held, in a cell of 0.85 nm² by 22.5 Å, with a dipole correction. Its k-mesh is 2×2 shifted for structures and 3×3 shifted for energies, which are extrapolated from a Gaussian smearing of 0.2 eV. Each energy had a search for lower electronic states. rev-vdW-DF2's also tested for a magnet, and the other methods have spin only where it found one. Wavenumbers are with the slab held still, so by the reduced mass the stretch of a bond to one of its atoms is too low, by up to about half where that atom is much the lighter. Reactants and products are each at their lowest found, and apart, from runs that aren't among those timed here. For a metal complex that any cycle doses, a whole silane, H2, O2, O3 and N2O, that is only among the forms in which it lands from the gas. Free molecules and solids were relaxed in rev-vdW-DF2 too, in cells and meshes of their own, and each method has one cutoff for them and the slab. Atoms count as bonded within 1.22 times the sum of their covalent radii plus 0.1 Å, and hollows of different stacking aren't told apart.", "search": "The learned potential PET-MAD began 18 scans and 40 guesses with the bonds half made, and refined the lowest, which it also tried at 24 other places. Another learned potential climbed from 32 copies of the lowest tops. DFT tried 2 of the lowest paths, and a lower one may exist. Moves between sites and conformers are taken to be faster than the step. One calculator jumped between all these structures, which is the likely cause of any warning on its trajectory's energy.", "known_errors": ["Against 15 barriers of small molecules on Ru, Rh, Ir and NiAl, derived from measurements (three are those of functionals that match molecular beams, one of them RPBE), the mean absolute error was 0.41 eV (46% of the mean size) in rev-vdW-DF2, 0.50 (55%) in r²SCAN+rVV10, 0.35 (39%) in optB88-vdW and 0.16 (18%) in RPBE. On average rev-vdW-DF2 put the 7 from the gas 0.56 eV (77%) too low, the 5 splittings on the surface 0.29 eV (31%) too low and the 3 recombinations 0.28 eV (22%) too high. In rev-vdW-DF2, 29 differences between them of over 0.2 eV (0.87 on average) were 58% off, and 86% had the right sign. So rev-vdW-DF2 missed our pass mark (0.2 eV and 25%, with differences under 50% off and 85% right in sign). RPBE met it. Trends between faces are barely tested. No measured case had a halogen, a precursor or a large ligand, or was on Mo or a silicide.", "In all 26 whole reactions that were checked against tabulated enthalpies (of metal halides, carbonyls and RuO₄), all four methods put the way from the gaseous precursor to the film too far uphill, by a mean 1.6 to 1.9 eV a molecule (47% to 57% of the mean size). Their spread doesn't show this error, and how it's shared among the steps is unknown.", "A random 162 steps were searched again on PET-MAD alone, about three times as hard and from another seed. In rev-vdW-DF2 its top was over 0.1 eV lower (about 14% of a typical barrier) in 24, and that much higher in 11. Only 10 of the lower ones were converged saddles that lead to the products, and those were at most 0.5 eV lower.", "As a test of the program alone, VASP made r²SCAN+rVV10 single points on the same structures for 1099 steps of smaller fragments without spin. Its barriers differed from our DFT code's by a mean 0.004 eV (0.6% of their mean size), and by at most 0.03."], "outcome": "The top is a saddle that was converged on DFT's forces, with a negative curvature along its mode. DFT relaxations from its two sides gave the structures before and after it. Those could stop at 0.05 eV/Å, so either may be a shelf and no true minimum. The Al–Cl distance is already 3.07 Å in the minimum before this saddle, which is past what counts as a bond. ", "top_above_the_free_molecule_eV": {"rev-vdW-DF2": -1.82, "r²SCAN+rVV10": -2.01, "optB88-vdW": -1.79, "RPBE": -0.57, "range": "1.44 eV, 93% of their mean size (0.22 eV without RPBE)", "signs": "agree"}, "rates": {"about": "By transition-state theory, at kT/h over the highest in free energy of the top and the two sides, with no tunnelling, diffusion or count of equivalent paths. Where two fragments meet, a constant is per site, and is to be multiplied by both coverages. The adsorbate's atoms vibrate harmonically on a rigid slab, with imaginary modes and those under 50 cm⁻¹ raised to that, which understates the entropy of what is loosely bound.", "°C": [200, 300, 400], "backward": {"rev-vdW-DF2_zero_point_change_to_the_top_eV": 0.0, "rev-vdW-DF2_prefactor_over_the_top_at_300_°C_per_s": "2.3e+12", "log10_rate_constant_per_s": {"rev-vdW-DF2": [10.6, 10.9, 11.1], "r²SCAN+rVV10": [9.5, 10.0, 10.4], "optB88-vdW": [10.7, 11.0, 11.2], "RPBE": [10.0, 10.4, 10.7], "range": [1.2, 1.0, 0.8], "range_without_RPBE": [1.2, 1.0, 0.8]}}}, "in_rev-vdW-DF2": {"apart": {"AlCl2*": "Al to 3 Co; Cl to 1 Co", "Cl*": "Cl to 3 Co"}, "along_the_path": {"before": {"eV_against_the_top_on_the_structures_mesh": -0.12, "parting_Al1–Cl2_Å": 3.07, "bonded": "Al to 3 Co; Cl to 3 Co; Cl to 1 Co"}, "top": {"eV_against_the_top_on_the_structures_mesh": 0.0, "parting_Al1–Cl2_Å": 3.6, "bonded": "Al to 3 Co; Cl to 2 Co; Cl to 1 Co"}, "after": {"eV_against_the_top_on_the_structures_mesh": -0.16, "parting_Al1–Cl2_Å": 4.12, "bonded": "Al to 3 Co; Cl to 3 Co; Cl to 1 Co"}}, "at_the_top": {"bonds_to_the_slab_Å": {"Al1–Co(s)": [2.31, 2.63, 2.72], "Cl2–Co(s)": [2.27, 2.3], "Cl4–Co(s)": [2.46]}, "own_bonds_Å": {"Al1–Cl3": 2.11, "Al1–Cl4": 2.25}, "bader_charge_e": -0.08, "bader_charges_e": {"Al1": 1.92, "Cl2": -0.5, "Cl3": -0.79, "Cl4": -0.71}, "work_function_eV": {"clean": 5.21, "with_it": 5.63}, "d_band_centre_of_the_bonded_atoms_when_clean_eV": -1.39, "moment_of_the_cell_μB": {"clean": 106.89, "with_it": 106.15}, "largest_move_of_a_slab_atom_Å": 0.08, "wavenumbers_cm-1": "86i 29 33 55 80 105 140 143 205 237 352 535", "structure_Å": "Al1 0.00 0.00 2.06; Cl2 2.39 -2.70 1.93; Cl3 -0.84 -0.64 3.88; Cl4 1.97 0.99 2.49; Co(s) 0.50 -1.59 0.02; Co(s) -0.77 0.55 -0.06; Co(s) 1.77 0.58 0.07; Co(s) 1.73 -3.77 0.04; Co(s) 3.03 -1.59 0.02"}}, "notes": ["AlCl3* has no energy, as it relaxed to AlCl2* + Cl*."], "doubts": ["Some of these results are doubtful; see the notes after them."], "notes_on_the_results": {"doubts": ["On PET-MAD the molecule broke as it landed in 92 of 112 tries, so it probably also has a faster way to split than this one."]}, "run_times": ["a search for a fragment's poses with the learned potential PET-MAD (68 atoms): 759 s on 16 vCPUs (AMD EPYC).", "a search for a step's saddles with the learned potential PET-MAD (68 atoms): 936 s on 16 vCPUs (Intel Xeon).", "rev-vdW-DF2 search for a saddle and its ends in our DFT code, with the learned potential PET-MAD choosing the steps, 4 runs (68 atoms): 337 to 11,001 s each on 16 vCPUs (AMD EPYC, Intel Xeon).", "rev-vdW-DF2 relaxation of a slab in our DFT code (64 atoms): 82 s on 16 vCPUs (Intel Xeon).", "rev-vdW-DF2 single point on a slab in our DFT code, with a search for lower electronic states, 3 runs (64 to 68 atoms): 138 to 545 s each on 16 vCPUs (Intel Xeon).", "r²SCAN+rVV10 single point on a slab in our DFT code, with a search for lower electronic states, 2 runs (64 to 68 atoms): 241 to 328 s each on 16 vCPUs (AMD EPYC, Intel Xeon).", "optB88-vdW single point on a slab in our DFT code, with a search for lower electronic states, 2 runs (64 to 68 atoms): 174 to 277 s each on 16 vCPUs (Intel Xeon).", "RPBE single point on a slab in our DFT code, with a search for lower electronic states, 2 runs (64 to 68 atoms): 124 to 176 s each on 16 vCPUs (AMD EPYC).", "searches for saddles and their ends with a learned potential, and not DFT (68 atoms): 15 s on one shared H100.", "rev-vdW-DF2 force constants of an adsorbate by finite differences in our DFT code (68 atoms): 467 s on 16 vCPUs (AMD EPYC)."]}